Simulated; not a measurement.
{"formula": "La3RuC3", "space_group": "Cmcm", "property": "optical response and colour of a metal", "method": {"name": "r²SCAN", "program": "dft", "known_error": "In our tests on 21 metals, its reflectance near 633 nm missed the measured one by 4 percentage points in the median, but by 19 to 28 in copper, TiN and AuAl₂, and in an earlier test by 38 in VN."}, "notes": ["The spectrum is that of independent particles, without local fields or spin–orbit coupling. The free electrons' damping isn't calculated, but taken as 0.1 eV. The transitions between bands are smeared by 0.1 eV, and their lifetimes, which would smooth peaks and dips, are left out.", "A reflectance is a flat surface's at normal incidence, and the colour is that of its mirror reflection in daylight. They and ε are means over polarisations. The film is free-standing and has that mean ε, and the sunlight is AM1.5G. The sphere is far smaller than the wavelength, and a value for a range is a mean over photon energy. The dip is the lowest clear local minimum from 390 to 750 nm, and its place is only rough.", "r²SCAN misplaces the f levels of La, so the transitions from or to them are unreliable.", "The lowest plasmon is taken as the first energy at which ε₁ rises through zero with an ε₂ under 2, or under 5 if that zero is sharp. The strongest peak of energy loss can lie far higher. Over 8 eV ε₁ often grazes zero, so the plasmon can be many eV wide, and another zero could have counted. Its energy hasn't been tested against measurement."], "structure": {"cell": {"a": 8.954, "b": 10.952, "c": 5.521}, "sites": [["La", "4c", 0, 0.1096, 0.25], ["La", "8g", 0.2065, 0.3787, 0.25], ["Ru", "4c", 0, 0.6986, 0.25], ["C", "4c", 0, 0.8768, 0.25], ["C", "8g", 0.1944, 0.6302, 0.25]], "relaxed_in": "r²SCAN", "starting_structure": "a guess, made by putting other elements into a known structure and scaling its cell"}, "values": {"unscreened_plasma_energy_of_free_electrons_eV": 1.96, "least_unscreened_plasma_energy_over_polarisations_eV": 1.39, "polarisation_of_plasmon_and_onset": "along a", "lowest_plasmon_eV": 12.21, "interband_onset_eV": null, "reflectance_percent": {"450 nm": 46, "550 nm": 42, "633 nm": 37, "650 nm": 37}, "permittivity_at_633_nm": {"ε1": 8.5, "ε2": 11}, "dip_in_reflectance": {"wavelength_nm": 630, "reflectance_percent": 37}, "interband_ε2": {"0.5 eV": 41, "0.75 eV": 22, "1 eV": 19, "1.25 eV": 14, "1.5 eV": 14, "2 eV": 11, "3 eV": 12, "5 eV": 7.8}, "colour_CIELAB": {"L*": 71, "a*": -3, "b*": -5, "C*": 6}, "sunlight_absorbed_by_an_opaque_piece_percent": 55, "daylight_through_a_10_nm_film_percent": 30, "width_of_hyperbolic_range_eV": 0.0, "absorption_of_a_small_sphere_in_water_um2_per_um3": {"400 to 700 nm": 13, "700 to 1350 nm": 7.2}, "mean_interband_ε2_from_800_to_2500_nm": 20}, "ground_state": {"method": "r²SCAN", "program": "dft", "energy_above_hull_meV_per_atom": 114, "magnetic_order": "none"}, "notes_on_the_results": {"notes": ["The free electrons' plasma energy is 1.96 eV (2.4 along a, 1.4 along b and 2.0 along c). The plasmon is given for light polarised along a, where the crystal conducts best. That polarisation's ε₁ first rises through zero at 0.90 eV, but with an ε₂ of 21 that is too damped to count as a plasmon. The lowest zero that is sharp, or has little loss, is the plasmon at 12.21 eV.", "Up to 8 eV, the mean ε₂ of the transitions between bands has a local peak of 17 at 2.5 eV. For light polarised along a, the ε₂ of the transitions between bands is already over 1 at 0.3 eV, the lowest energy that is looked at, so no onset is given. A clear window, in which it stays under 1 just above the plasmon, is looked for only where the plasmon lies under 5 eV.", "At 633 nm, depending on the polarisation, it reflects 42% along a, 37% along b and 32% along c, a contrast of 10 points.", "Between 0.5 and 5 eV, a small sphere of it in water absorbs with its most prominent peak at 1.68 eV, where its cross-section for each volume is 10 μm² per μm³ and ε is 2.5 + 7.7i for the polarisation that absorbs most. By 5 eV that cross-section has risen further, to 63. The sphere's plasmon needs ε₁ near −3.5 and a small ε₂.", "From 5.25 eV to 7.22 eV, ε₁ is negative for one polarisation and positive for another, and that is the widest of several such stretches. But to count as hyperbolic it has to be larger in size than ε₂ in both, and no such range is 0.05 eV wide. Within that stretch it comes nearest at 5.88 eV, where ε is −2.6 + 5.4i along a, −0.43 + 6.2i along b and 2.3 + 2.8i along c."]}, "run_times": {"this_property": ["r²SCAN single point with independent-particle optics (14 atoms, 216 k-points, 223 bands, k·p interpolation between the k-points): 3.4 min on 4 vCPUs (AMD EPYC)."]}}